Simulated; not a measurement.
{"formula": "SrLa2H8", "space_group": "Immm", "property": "band gap", "method": {"name": "HSE06, without phonons or spin–orbit coupling, but for the values that name the coupling", "program": "dft", "known_error": "In our tests on 150 semiconductors to which it gave 1 to 4 eV, HSE06 missed the measured gap by 0.3 eV on average, and was up to about 1 eV too narrow in ionic ones."}, "notes": ["HSE06's band edges were sought on its k-mesh, at points where the ground state's bands lie at or near their edges, and where its own levels pointed to a narrower gap. So a place that symmetry doesn't fix is usually taken from those bands, and is only rough.", "Coordinates of k are in the reciprocal axes of the conventional cell."], "structure": {"cell": {"a": 4.021, "b": 5.56, "c": 12.056}, "sites": [["Sr", "2a", 0, 0, 0], ["La", "4i", 0, 0, 0.3219], ["H", "4h", 0, 0.2157, 0.5], ["H", "4j", 0.5, 0, 0.1823], ["H", "8l", 0, 0.273, 0.1568]], "relaxed_in": "r²SCAN", "starting_structure": "a calculated one from the Alexandria database"}, "values": {"band_gap_eV": 2.13, "gap_type": "indirect", "valence_top_at": "near k = (0, 0.25, 1)", "conduction_bottom_at": "near k = (0.4, 0, 1)", "least_direct_gap_eV": 2.92, "least_direct_gap_at": "near k = (0, 0.25, 1)", "band_gap_with_spin_orbit_eV": 2.13}, "ground_state": {"method": "r²SCAN", "program": "dft", "energy_above_hull_meV_per_atom": 0, "band_gap_eV": 1.76, "magnetic_order": "none"}, "notes_on_the_results": {"notes": ["Spin–orbit coupling doesn't change the gap in r²SCAN on this structure, and so is taken not to change HSE06's."]}, "run_times": {"this_property": ["HSE06 single point with band energies (11 atoms, 72 k-points, bands at 4 k-points): 6 s on 16 vCPUs (AMD EPYC).", "r²SCAN+SOC single point with band energies (11 atoms, 64 k-points, with a search for the band edges over many further k-points): 7 s on 16 vCPUs (AMD EPYC).", "Together these used 3.5 vCPU-minutes.", "Of these, the runs added for a study of the band edges with spin–orbit coupling (methods run: r²SCAN+SOC) used 1.9 vCPU-minutes.", "A calculation may also rest on runs that weren't added for it."]}}